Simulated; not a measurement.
{"formula": "WCo7", "space_group": "Fm-3m", "property": "optical response and colour of a metal", "method": {"name": "r²SCAN", "program": "dft", "known_error": "In our tests on 21 metals, its reflectance near 633 nm missed the measured one by 4 percentage points in the median, but by 19 to 28 in copper, TiN and AuAl₂, and in an earlier test by 38 in VN."}, "notes": ["The spectrum is that of independent particles, without local fields or spin–orbit coupling. The free electrons' damping isn't calculated, but taken as 0.1 eV. The transitions between bands are smeared by 0.1 eV, and their lifetimes, which would smooth peaks and dips, are left out.", "A reflectance is a flat surface's at normal incidence, and the colour is that of its mirror reflection in daylight. They and ε are means over polarisations. The film is free-standing and has that mean ε, and the sunlight is AM1.5G. The sphere is far smaller than the wavelength, and a value for a range is a mean over photon energy. The dip is the lowest clear local minimum from 390 to 750 nm, and its place is only rough.", "These are the figures of the magnetic order that is given, and can change much with that order. The plasma energy and colour can be far off if the moments are false.", "The lowest plasmon is taken as the first energy at which ε₁ rises through zero with an ε₂ under 2, or under 5 if that zero is sharp. The strongest peak of energy loss can lie far higher. Over 8 eV ε₁ often grazes zero, so the plasmon can be many eV wide, and another zero could have counted. Its energy hasn't been tested against measurement.", "The remaining notes are on the crystal's structure and ground state.", "r²SCAN puts the magnetic metals Cr, Fe and Co too low in energy beside many of their compounds, so one that has been made can seem unstable, most of all where that element is among its competing phases.", "r²SCAN can give a metal moments that are too large, or that the real one lacks, and can choose the wrong order."], "values": {"unscreened_plasma_energy_of_free_electrons_eV": 4.33, "lowest_plasmon_eV": 12.1, "interband_onset_eV": null, "reflectance_percent": {"450 nm": 64, "550 nm": 67, "633 nm": 66, "650 nm": 67}, "permittivity_at_633_nm": {"ε1": -5.2, "ε2": 40}, "dip_in_reflectance": {"wavelength_nm": 390, "reflectance_percent": 63}, "interband_ε2": {"0.5 eV": 63, "0.75 eV": 55, "1 eV": 62, "1.25 eV": 57, "1.5 eV": 53, "2 eV": 39, "3 eV": 22, "5 eV": 5.9}, "plasmonic_quality_−ε1/ε2_at_633_nm": 0.13, "colour_CIELAB": {"L*": 85, "a*": -1, "b*": 2, "C*": 2}, "sunlight_absorbed_by_an_opaque_piece_percent": 33, "daylight_through_a_10_nm_film_percent": 10, "absorption_of_a_small_sphere_in_water_um2_per_um3": {"400 to 700 nm": 8.8, "700 to 1350 nm": 2.6}, "mean_interband_ε2_from_800_to_2500_nm": 58}, "structure": {"cell": {"a": 7.088}, "sites": [["W", "4a", 0, 0, 0], ["Co", "4b", 0.5, 0.5, 0.5], ["Co", "24d", 0, 0.25, 0.25]], "relaxed_in": "r²SCAN", "starting_structure": "a calculated one from the Alexandria database"}, "ground_state": {"method": "r²SCAN", "program": "dft", "energy_above_hull_meV_per_atom": 176, "magnetic_order": "ferromagnetic"}, "notes_on_the_results": {"notes": ["The mean ε₁ first rises through zero at 0.63 eV, but with an ε₂ of 61 that is too damped to count as a plasmon. The lowest zero that is sharp, or has little loss, is the plasmon at 12.10 eV.", "The mean ε₂ of the transitions between bands is already over 1 at 0.3 eV, the lowest energy that is looked at, so no onset is given. A clear window, in which it stays under 1 just above the plasmon, is looked for only where the plasmon lies under 5 eV.", "The absorption of a small sphere of it in water has no strong, clear peak between 0.5 and 5 eV, but rises to 69 μm² per μm³ by 5 eV. The sphere's plasmon needs ε₁ near −3.5 and a small ε₂."]}, "run_times": {"this_property": ["r²SCAN single point with independent-particle optics (8 atoms, 1,024 k-points, 70 empty bands, spin-polarised): 11 min on 4 vCPUs (AMD EPYC)."]}}